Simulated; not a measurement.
{"material": "amorphous As₅Se₇₀Te₂₅", "nominal_atomic_percent": {"As": 5.0, "Se": 70.0, "Te": 25.0}, "how_its_cells_were_made": "A learned potential (a NEP) cooled 6 melts of about 100 atoms (starting temperature 1200 K) at 0.7 K/ps, under 0.3 GPa, and another, PET-MAD, annealed them. VASP, in r²SCAN+rVV10 without spin, then relaxed each glass's atoms and volume at 0 K. The melts were cooled under a load, which was chosen to bring six trial glasses near their measured densities. So fast a quench leaves more disorder than a real glass has, and the composition may really crystallise or unmix.", "cell": "Number 1 of 6. One cell's values scatter about the glass's.", "atoms_in_the_cell": {"As": 4, "Se": 69, "Te": 25}, "structure": {"method": "A learned potential's quench, last relaxed in r²SCAN+rVV10 by our DFT code.", "cubic_cell_side_angstrom": 14.586, "positions_angstrom": {"As": [[0.1, 10.07, 0.31], [2.46, 7.73, 12.69], [3.09, 2.21, 3.11], [2.29, 3.62, 10.75]], "Se": [[12.34, 4.98, 12.6], [7.66, 10.9, 0.74], [8.03, 12.73, 4.12], [7.1, 7.2, 0.85], [7.55, 4.75, 6.47], [10.56, 10.28, 10.74], [9.68, 6.72, 10.06], [9.47, 14.35, 11.24], [12.7, 5.8, 8.43], [2.04, 11.17, 1.31], [7.0, 9.24, 9.51], [3.56, 12.13, 4.62], [0.93, 6.09, 13.5], [11.05, 5.72, 1.59], [10.87, 13.58, 6.66], [7.76, 7.66, 11.09], [6.04, 10.13, 6.37], [0.06, 7.96, 1.46], [0.22, 4.88, 8.09], [5.52, 4.03, 7.55], [0.24, 3.09, 9.64], [5.94, 14.1, 1.41], [6.24, 4.72, 13.04], [11.38, 11.25, 13.96], [3.38, 12.35, 8.43], [4.46, 8.41, 3.24], [9.55, 11.03, 4.66], [2.76, 11.06, 10.26], [7.16, 7.96, 5.98], [1.86, 2.23, 12.68], [11.25, 10.83, 1.69], [2.2, 0.06, 2.62], [13.56, 6.97, 12.33], [12.73, 4.65, 0.32], [9.43, 3.36, 12.19], [11.5, 5.16, 4.83], [10.93, 0.88, 8.08], [11.71, 14.23, 3.04], [14.1, 11.0, 4.26], [10.06, 7.03, 4.77], [0.21, 4.78, 3.18], [12.57, 0.9, 12.83], [0.64, 14.39, 10.52], [0.43, 8.71, 7.06], [3.71, 2.9, 13.96], [2.03, 7.29, 10.33], [1.44, 3.59, 1.65], [4.28, 7.35, 9.73], [11.15, 8.67, 6.15], [13.22, 13.67, 11.5], [4.97, 11.58, 13.14], [11.33, 4.43, 7.07], [14.17, 7.28, 5.52], [8.34, 2.55, 6.07], [7.75, 3.44, 2.25], [1.92, 2.49, 5.16], [3.71, 14.1, 0.78], [5.49, 2.26, 10.71], [6.76, 1.5, 4.66], [0.9, 9.6, 12.68], [5.28, 0.35, 6.04], [5.54, 13.15, 9.09], [0.18, 0.16, 8.16], [9.24, 0.51, 1.15], [13.35, 13.33, 1.42], [3.59, 2.08, 9.36], [2.79, 8.92, 6.75], [6.45, 13.02, 6.91], [4.0, 4.95, 4.62]], "Te": [[12.55, 1.96, 3.45], [8.71, 9.81, 6.8], [14.25, 0.69, 0.18], [3.42, 5.16, 0.73], [8.6, 0.96, 9.09], [6.17, 11.42, 2.81], [2.5, 6.59, 3.4], [4.04, 6.15, 7.07], [2.54, 9.98, 4.26], [8.61, 5.48, 13.61], [7.39, 13.66, 12.53], [7.45, 5.8, 2.99], [9.98, 9.23, 13.1], [7.26, 1.31, 14.29], [9.18, 4.19, 9.8], [10.25, 2.99, 1.34], [12.08, 11.8, 8.0], [6.0, 4.85, 10.44], [13.12, 8.92, 3.46], [0.12, 0.67, 4.97], [9.21, 9.02, 1.52], [3.02, 12.81, 12.13], [0.09, 12.36, 7.24], [8.36, 11.41, 10.2], [4.16, 10.02, 0.56]]}}, "density": {"method": "The volume that VASP's r²SCAN+rVV10 gave after the learned potential's quench.", "known_error": "It was about 4% under the measured density in 32 chalcogenide glasses and films.", "g_per_cm3": 4.78}, "thermal_conductivity": {"method": "Calculated by the harmonic theory of Allen and Feldman, in r²SCAN+rVV10 without spin, by our plane-wave PAW DFT code. That relaxed the cell's atoms again at its volume, to 0.003 eV/Å, and found its force constants by perturbation theory, at 300 eV and Γ. They were interpolated to 4×4×4 wavevectors. The long-ranged forces of the Born charges are left out in this cell, where the filled and empty levels at that k-point, which may be a defect's, lie within 0.5 eV, and the levels there are smeared by 0.05 eV. A mode's diffusivity sums its couplings to the others by the heat flux, and we gave that sum's delta function a Gaussian's standard deviation of 0.32 meV, which is four spacings of the lower half of the modes. The modes have Bose–Einstein statistics, and the structure is frozen at every temperature. Anharmonicity, the long free paths of sound waves, any electrons' heat and a film's interfaces are left out.", "known_error": "It usually reads low, and it failed its check on changes. For about 35 chalcogenide glasses and films at room temperature, it gave a median of about 0.75 of the measured value, and 0.6 to 1.15 for eight in ten. Most bulk selenides read about 0.7, as did Ge₂Sb₂Te₅, the best-measured film, while one laboratory's films and two Te-rich glasses mostly read high. It followed the changes among bulk Ge–Ga–Se glasses, but among like tellurides it did worse than assuming none. Other temperatures are unchecked, and many such glasses soften or crystallise below 600 K.", "at_300_k_w_per_m_k": 0.146, "along_x_y_and_z_at_300_k_w_per_m_k": [0.138, 0.14, 0.159], "by_temperature_w_per_m_k": {"100 K": 0.137, "150 K": 0.142, "200 K": 0.144, "250 K": 0.145, "300 K": 0.146, "400 K": 0.146, "500 K": 0.146, "600 K": 0.147}}, "run_times": ["r²SCAN+rVV10 relaxation, perturbation theory and Allen–Feldman sums in our DFT code (98 atoms): 1,082 s on 16 vCPUs (AMD EPYC)."]}